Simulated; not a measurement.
{"formula": "Rb2MnF6", "space_group": "Fm-3m", "property": "phonon spectrum", "method": {"name": "harmonic phonons by finite displacements in r²SCAN+U", "program": "The DFT code for the forces and phonopy 4.13 for the interpolation, with our own scripts for the force constants and sums", "known_error": "In our tests of r²SCAN on magnetic insulators, mostly with a U, the highest optical frequency at Γ, without any longitudinal shift, was typically 1% from the measured one and at worst 35% (17 crystals), and the entropy, which lacks the spins' part, up to 22% too low (4)."}, "notes": ["The force constants are from frozen waves at 8 distinct wavevectors, on a superlattice that is at least 23 Å across.", "The LO–TO splitting is from Born charges and ε∞ found by perturbation theory with PBEsol+U, on the crystal as relaxed in PBEsol+U, with a U of 3.9 eV on Mn, so the longitudinal modes and the highest frequency are less sure than the rest.", "The optical frequencies at Γ are without the shift of the longitudinal modes.", "The sums over the modes are given whether or not the crystal survives to each temperature, and leave out anharmonicity, thermal expansion and the spins' part.", "An instability between the calculated wavevectors could be missed, as could a weak one to a uniform strain.", "The Debye temperature is that of a Debye spectrum with the same mean frequency, and can lie far from the usual one, which rests on the sound waves.", "The dispersion's lines are in the reciprocal axes of the conventional cell, and run from Γ up to the wave that doubles the primitive cell. At ζ = 0 the longitudinal modes have their shift for that direction.", "The remaining notes are on the crystal's structure and ground state.", "In our tests on five chlorides and bromides, the gap in r²SCAN with a U was up to 1.5 eV too narrow. We have tested no fluoride, whose gap may be several eV too narrow.", "r²SCAN+U can choose the wrong magnetic order, or give one to a crystal that really has none."], "caution": "The crystal's structure or ground state is in some doubt; see the notes after the results.", "values": {"has_imaginary_modes": false, "highest_frequency_cm-1": 673, "optical_frequencies_at_gamma_cm-1": [79, 79, 79, 83, 83, 83, 100, 100, 100, 224, 224, 224, 297, 297, 297, 328, 328, 328, 503, 503, 591, 623, 623, 623], "highest_longitudinal_frequency_at_gamma_cm-1": 670, "frequencies_at_zone_boundary_cm-1": {"L": [39, 39, 72, 72, 80, 84, 93, 93, 95, 96, 99, 99, 222, 227, 227, 295, 295, 308, 328, 328, 337, 507, 507, 590, 615, 615, 671], "X": [58, 58, 62, 62, 67, 82, 96, 96, 96, 100, 100, 107, 226, 226, 227, 293, 293, 308, 329, 329, 337, 502, 520, 590, 625, 625, 646]}, "dispersion_cm-1": {"(ζ, 0, 0)": {"ζ = 0": [0, 0, 0, 79, 79, 79, 83, 83, 83, 100, 100, 137, 223, 223, 223, 297, 297, 297, 328, 328, 334, 503, 503, 591, 623, 623, 670], "ζ = 1/2": [32, 32, 56, 76, 77, 77, 81, 88, 88, 100, 100, 128, 225, 225, 225, 295, 295, 303, 329, 329, 336, 503, 510, 590, 624, 624, 663], "ζ = 1": [58, 58, 62, 62, 67, 82, 96, 96, 96, 100, 100, 107, 226, 226, 227, 293, 293, 308, 329, 329, 337, 502, 520, 590, 625, 625, 646]}, "(ζ, ζ, 0)": {"ζ = 0": [0, 0, 0, 79, 79, 79, 83, 83, 83, 100, 100, 137, 223, 223, 223, 297, 297, 297, 328, 328, 334, 503, 503, 591, 623, 623, 670], "ζ = 1/2": [40, 48, 69, 71, 73, 85, 85, 88, 92, 96, 101, 114, 224, 226, 227, 295, 299, 300, 328, 331, 336, 507, 508, 590, 615, 629, 660], "ζ = 1": [58, 58, 62, 62, 67, 82, 96, 96, 96, 100, 100, 107, 226, 226, 227, 293, 293, 308, 329, 329, 337, 502, 520, 590, 625, 625, 646]}, "(ζ, ζ, ζ)": {"ζ = 0": [0, 0, 0, 79, 79, 79, 83, 83, 83, 100, 100, 137, 223, 223, 223, 297, 297, 297, 328, 328, 334, 503, 503, 591, 623, 623, 670], "ζ = 1/4": [25, 25, 51, 78, 78, 82, 82, 86, 86, 100, 100, 126, 223, 225, 225, 296, 296, 302, 328, 328, 336, 505, 505, 590, 619, 619, 673], "ζ = 1/2": [39, 39, 72, 72, 80, 84, 93, 93, 95, 96, 99, 99, 222, 227, 227, 295, 295, 308, 328, 328, 337, 507, 507, 590, 615, 615, 671]}}, "density_of_states": {"bin_width_cm-1": 40, "percent_of_modes": [3, 16, 25, 1, 0, 11, 0, 11, 11, 0, 0, 0, 7, 0, 4, 7, 4]}, "mean_frequency_cm-1": 261, "mean_frequency_by_element_cm-1": {"Rb": 79, "Mn": 384, "F": 301}, "debye_temperature_of_the_mean_frequency_K": 500, "widest_gap_cm-1": 165, "branch_groups": [{"branches": 12, "range_cm-1": [0, 137], "kinetic_energy_percent": {"Rb": 50, "F": 41}}, {"branches": 3, "range_cm-1": [222, 228], "kinetic_energy_percent": {"F": 100}}, {"branches": 3, "range_cm-1": [293, 308], "kinetic_energy_percent": {"F": 100}}, {"branches": 3, "range_cm-1": [328, 337], "kinetic_energy_percent": {"F": 81, "Mn": 19}}, {"branches": 2, "range_cm-1": [502, 520], "kinetic_energy_percent": {"F": 100}}, {"branches": 1, "range_cm-1": [590, 591], "kinetic_energy_percent": {"F": 100}}, {"branches": 3, "range_cm-1": [615, 673], "kinetic_energy_percent": {"F": 54, "Mn": 46}}], "zero_point_energy_meV_per_atom": 48.5, "vibrational_free_energy_meV_per_atom": {"50 K": 48, "100 K": 43, "200 K": 26, "298 K": -1, "600 K": -122, "1000 K": -340}, "vibrational_entropy_J_per_K_mol_atoms": {"50 K": 4.7, "100 K": 11.5, "200 K": 22.2, "298 K": 30.0, "600 K": 45.8, "1000 K": 58.2}, "isochoric_heat_capacity_J_per_K_mol_atoms": {"50 K": 7.5, "100 K": 12.5, "200 K": 18.2, "298 K": 21.0, "600 K": 23.8, "1000 K": 24.5}, "isochoric_specific_heat_at_298_K_J_per_g_K": 0.556, "mean_on_site_force_constant_N_per_m": {"Rb": 35, "Mn": 679, "F": 139}, "rms_displacement_along_one_axis_at_298_K_Å": {"Rb": 0.15, "Mn": 0.129, "F": 0.164}, "rms_displacement_along_one_axis_at_0_K_Å": {"Rb": 0.053, "Mn": 0.046, "F": 0.072}}, "measured": ["Measured: highest zone-centre phonon 630 cm⁻¹ (powder, infrared absorption in Nujol mull)."], "structure": {"cell": {"a": 8.472}, "sites": [["Rb", "8c", 0.25, 0.25, 0.25], ["Mn", "4a", 0, 0, 0], ["F", "24e", 0.214, 0, 0]], "relaxed_in": "r²SCAN+U (U = 1.7 eV on Mn)", "starting_structure": "a measured one from the Crystallography Open Database"}, "ground_state": {"method": "r²SCAN+U", "program": "dft", "energy_above_hull_meV_per_atom": 0, "magnetic_order": "ferromagnetic", "kind_of_order_is_decided_in_this_method": false}, "notes_on_the_results": {"notes": ["The zone's boundary is listed only where a wave doubles the cell. The softest mode there has 46% of its kinetic energy on Rb, 35% on F and 19% on Mn, and moves the atoms mostly across the wavevector.", "The forces are those of its calculated ferromagnetic order at 0 K.", "The remaining notes are on the crystal's structure and ground state.", "The magnetic order is undecided, since the lowest states are too close to rank with confidence.", "The gap depends on the order: in r²SCAN+U and on the same k-points, another state, with opposed spins and no net moment, has a gap that is 0.06 eV wider."]}, "run_times": {"this_property": ["r²SCAN+U single point, 5 runs (9 atoms, 4×4×4 k-mesh, spin-polarised): 10 to 22 s each on 4 vCPUs (AMD EPYC), summing to 90 s.", "r²SCAN+U single point, 31 runs (spin-polarised): from 10 s (18 atoms, 32 k-points) to 28 s (36 atoms, 16 k-points) on 16 vCPUs (AMD EPYC), summing to 10 min.", "PBEsol+U single point, 2 runs (9 atoms, spin-polarised): 7 s (4×4×4 k-mesh) and 8 s (6×6×6 k-mesh) on 4 vCPUs (AMD EPYC).", "PBEsol+U relaxation (9 atoms, 4×4×4 k-mesh, spin-polarised, 5 steps): 10 s on 4 vCPUs (AMD EPYC).", "PBEsol+U single point with band energies, 3 runs (9 atoms, 6×6×6 k-mesh, spin-polarised): from 8 s (bands at 11 k-points) to 11 s (bands at 32 k-points) on 4 vCPUs, summing to 27 s.", "PBEsol+U DFPT permittivity and Born charges with their ground state (9 atoms, 4×4×4 k-mesh, further k-points of its own for the field's response, spin-polarised): 19 s on 4 vCPUs (AMD EPYC).", "phonopy, phonon spectrum and thermal properties from given force constants (9 atoms): 4 s on 4 vCPUs (AMD EPYC).", "phonopy, phonon density of states from given force constants (9 atoms): 4 s on 4 vCPUs (AMD EPYC).", "phonopy, phonon dispersion from given force constants (9 atoms): 3 s on 4 vCPUs (AMD EPYC).", "Together these used 3.0 vCPU-hours."]}}